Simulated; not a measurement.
{"formula": "Sr3LaMn2Ti2O12", "space_group": "R-3m", "property": "relaxed structure and formation energy", "method": {"name": "r²SCAN+U (U = 1.7 eV on Mn and 1.4 eV on Ti)", "program": "dft", "known_error": "On oxides and halides with a U in our tests, it missed measured formation enthalpies by 0.03 eV per atom and volumes by 1% on average. Its competing phases and elements may have used any of our builds. Put on one zero, their energies agreed within 0.13 meV per atom in nine of ten, but about one magnetic run in fifty ended in another state."}, "notes": ["A learned potential took the relaxation's first steps, and DFT finished it. No distortion of lower symmetry was looked for, except any that an order of spins or orbitals brings, so the crystal may be unstable against one.", "The hull is built from a list of measured and predicted phases of these elements, in the same method. Most of those were relaxed by a learned potential and then loosely by DFT, which in a few left the potential's cell as it was.", "The energies of the metals with a U, and of O₂, F₂ and Cl₂, each have a shift that is fitted to measured formation enthalpies.", "A label such as Sr1 counts that element's sites, in the structure's order.", "The formation energy is relative to fcc Sr (ferromagnetic in r²SCAN, unlike the real metal; the moments lower that metal by about 8 meV per Sr atom), double hcp La, Mn's fitted energy, Ti's fitted energy and O₂'s fitted energy.", "The relaxed crystal is itself among the listed phases, one from the Materials Project.", "Its gap is called direct or indirect in the zone of the magnetic cell, which is twice as large as the crystal's primitive cell and folds its bands.", "In our tests on oxides, the gap in r²SCAN with a U missed measured ones by 0.5 eV on average, and was about as often too wide as too narrow.", "r²SCAN+U can choose the wrong magnetic order, or give one to a crystal that really has none."], "values": {"formation_energy_eV_per_atom": -3.115, "energy_above_hull_meV_per_atom": 16, "band_gap_eV": 1.27, "gap_is_direct": false, "least_direct_gap_eV": 1.31, "density_g_per_cm3": 5.66, "volume_Å3_per_atom": 11.73, "magnetic_order": "antiferromagnetic", "kind_of_order_is_decided_in_this_method": true, "net_moment_μB_per_formula_unit": 0.0, "dimensions_of_bonding": 3, "is_polar": false, "nearest_neighbours_Å": {"Mn–O": 1.94, "Ti–O": 1.95, "La–O": 2.7, "Sr–O": 2.72}, "neighbours": {"Sr1 and Sr2": "12 O at 2.72 to 2.79 Å [SrO₁₂ cuboctahedron]", "La": "12 O (6 at 2.70 and 6 at 2.75 Å) [LaO₁₂ cuboctahedron]", "Mn": "6 O at 1.94 Å [MnO₆ octahedron]", "Ti": "6 O at 1.95 Å [TiO₆ octahedron]", "O1": "2 Mn at 1.94 Å (180° apart), 2 Sr at 2.72 Å and 2 La at 2.75 Å", "O2": "2 Ti at 1.95 Å (180° apart) and 4 Sr (2 at 2.75 and 2 at 2.77 Å)", "O3": "1 Mn at 1.94 Å, 1 Ti at 1.95 Å (Mn–O–Ti 178°), 1 La at 2.70 Å and 3 Sr (2 at 2.75 and 1 at 2.79 Å)"}, "shortest_distances_of_other_pairs_Å": {"Sr–Mn": 3.32, "La–Ti": 3.35, "La–Mn": 3.36, "Sr–Ti": 3.37, "Sr–La": 3.87, "Mn–Mn": 3.87, "Mn–Ti": 3.89, "Ti–Ti": 3.89, "Sr–Sr": 3.9}, "lowest_mixture_of_other_formulas": [{"formula": "SrLa2Mn3O9", "space_group": "P-3c1", "share_of_atoms": 0.375, "formation_energy_eV_per_atom": -2.884, "structure_is_from": "Alexandria"}, {"formula": "Sr3MnTi2O9", "space_group": "P-3m1", "share_of_atoms": 0.375, "formation_energy_eV_per_atom": -3.16, "structure_is_from": "Alexandria"}, {"formula": "SrTiO3", "space_group": "I4/mcm", "share_of_atoms": 0.25, "formation_energy_eV_per_atom": -3.459, "structure_is_from": "the Materials Project"}], "energy_above_that_mixture_meV_per_atom": 16}, "structure": {"cell": {"a": 5.497, "c": 26.894}, "sites": [["Sr", "3a", 0, 0, 0], ["Sr", "6c", 0, 0, 0.2489], ["La", "3b", 0, 0, 0.5], ["Mn", "6c", 0, 0, 0.1254], ["Ti", "6c", 0, 0, 0.3753], ["O", "9d", 0.5, 0, 0.5], ["O", "9e", 0.5, 0, 0], ["O", "18h", 0.1646, 0.8354, 0.5817]], "relaxed_in": "r²SCAN+U (U = 1.7 eV on Mn and 1.4 eV on Ti)", "before_relaxation": {"source": "a calculated one from the Alexandria database", "space_group": "R-3m", "cell": {"a": 5.556, "c": 27.133}, "sites": [["Sr", "3a", 0, 0, 0], ["Sr", "6c", 0, 0, 0.249], ["La", "3b", 0, 0, 0.5], ["Mn", "6c", 0, 0, 0.1252], ["Ti", "6c", 0, 0, 0.3753], ["O", "9d", 0.5, 0, 0.5], ["O", "9e", 0.5, 0, 0], ["O", "18h", 0.1637, 0.8363, 0.5818]]}}, "notes_on_the_results": {"notes": ["Through its 12 O, Sr1 shares faces with 6 Sr, 2 Mn and 6 Ti, and corners with 6 Sr and 6 La. Through its 12 O, Sr2 shares faces with 3 Sr, 3 La, 4 Mn and 4 Ti, and corners with 12 Sr. Through its 12 O, La shares faces with 6 Sr, 6 Mn and 2 Ti, and corners with 6 Sr and 6 La. Through its 6 O, Mn shares faces with 5 Sr and 3 La, and corners with 3 Mn (Mn–O–Mn 180°) and 3 Ti. Through its 6 O, Ti shares faces with 7 Sr and 1 La, and corners with 3 Mn and 3 Ti (Ti–O–Ti 180°).", "Another structure of this formula, one from the Materials Project in space group P1, lies 5 meV per atom below the crystal. That structure has a formation energy of −3.120 eV per atom and 11.8 Å³ per atom, and is listed with 20 atoms in its primitive cell. On its own mesh of k-points, that structure's gap is 0.6 eV in r²SCAN+U (a full calculation may find another magnetic order, and a gap that differs by about 1 eV).", "In its magnetic order, a distortion strains the crystal by up to 1.5% and shifts atoms by up to 0.10 Å, which is averaged out in the structure that is given. Before that averaging, Mn has 6 O at 1.89 to 2.04 Å.", "Occupations of the d shells' natural orbitals, out of 1 for each spin, with U = 1.7 eV on Mn and 1.4 eV on Ti: Mn, majority 0.99 × 3, 0.76, 0.44 and minority 0.28, 0.22, 0.12, 0.11 × 2; Ti, majority 0.30, 0.28, 0.18 × 3 and minority 0.29, 0.28, 0.19 × 2, 0.18."]}, "run_times": {"relaxation_and_ground_state": ["The learned potential PET-OMat, first guess at the structure, which DFT may not use (20 atoms): 11 s on 4 vCPUs (AMD EPYC).", "r²SCAN+U single point, 7 runs (20 atoms, spin-polarised): from 14 s to 60 s (both of those: 49 k-points) on 4 vCPUs (AMD EPYC), summing to 3.5 min.", "r²SCAN+U single point, 18 runs (spin-polarised): from 11 s (20 atoms, 256 k-points, light settings) to 3.0 min (80 atoms, 64 k-points, light settings) on 16 vCPUs, summing to 15 min.", "r²SCAN+U search for the lowest filling of the orbitals (20 atoms, 16 k-points, spin-polarised, light settings): 43 s on 4 vCPUs (AMD EPYC).", "r²SCAN+U relaxation, 5 runs (spin-polarised): from 25 s (20 atoms, 196 k-points, 6 steps) to 3.6 min (80 atoms, 48 k-points, 10 steps) on 16 vCPUs (AMD EPYC), summing to 7.1 min.", "r²SCAN+U single point (20 atoms, 108 k-points, spin-polarised, light settings): 57 s on 4 vCPUs (AMD EPYC).", "r²SCAN+U relaxation (20 atoms, 196 k-points, spin-polarised, 12 steps): 4.5 min on 16 vCPUs (AMD EPYC).", "r²SCAN+U single point with band energies, 3 runs (40 atoms, 105 k-points, spin-polarised): from 51 s (bands at 25 k-points) to 1.7 min (bands at 97 k-points) on 16 vCPUs (AMD EPYC), summing to 4.1 min.", "Together these used 8.6 vCPU-hours."]}}